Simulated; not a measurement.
{"formula": "Tl2HgGeTe4", "space_group": "I-42m", "property": "refractive index and optical absorption", "method": {"name": "r²SCAN with spin–orbit coupling, by independent particles, with the shift that would give HSE06's gap without the coupling, and without excitons, local fields or phonons", "program": "dft", "known_error": "In our tests it missed 15 measured gaps of compounds of Tl, Pb or Bi by 0.4 eV on average, mostly too low, and eight refractive indices were 4% too high."}, "notes": ["Each transition is smeared by 0.1 eV, which limits how well an onset is placed.", "The remaining notes are on the crystal's structure and ground state.", "The ground state's two gaps alone don't show whether spin–orbit coupling has inverted the bands."], "caution": "The crystal's structure or ground state is in some doubt; see the notes after the results.", "values": {"refractive_index_at_long_wavelengths": 3.86, "electronic_permittivity": 14.9, "refractive_index_at_589_nm": 4.07, "refractive_index_at_589_nm_by_polarisation": {"across c": 3.81, "along c": 4.55}, "birefringence_at_long_wavelengths": 0.177, "birefringence_at_589_nm": 0.732, "abbe_number": null, "onset_of_direct_absorption_at_1_per_μm_eV": 0.74, "onset_above_band_gap_eV": 0.4, "onset_of_direct_absorption_at_10_per_μm_eV": 1.29, "direct_absorption_at_589_nm_per_μm": 25, "efficiency_of_an_ideal_solar_cell_0.5_μm_thick_by_direct_absorption_percent": 5.7}, "structure": {"cell": {"a": 8.421, "c": 7.121}, "sites": [["Tl", "4c", 0, 0.5, 0], ["Hg", "2a", 0, 0, 0], ["Ge", "2b", 0, 0, 0.5], ["Te", "8i", 0.1749, 0.1749, 0.2763]], "relaxed_in": "r²SCAN+rVV10", "starting_structure": "a measured one from the Crystallography Open Database"}, "ground_state": {"method": "r²SCAN+rVV10", "program": "dft", "energy_above_hull_meV_per_atom": 0, "magnetic_order": "none"}, "notes_on_the_results": {"notes": ["Every transition is moved up by 0.20 eV, which without the coupling would make the least direct gap 0.69 eV, as in HSE06. The coupling narrows r²SCAN's least direct gap by 0.11 eV, to 0.39 eV, which the shift makes 0.58 eV. It narrows r²SCAN's band gap by 0.07 eV, and the same change turns the 0.41 eV in HSE06 into 0.34 eV.", "Some polarisation reaches 1 per μm at 0.71 eV, and at 0.91 eV all of them do, a spread of 0.20 eV. By axis, it is first reached at 0.71 eV across c and 0.91 eV along c.", "Up to 8 eV, the mean ε₂, smoothed, has a peak of 16 at 3.9 eV.", "Light of 589 nm lies above the direct gap, so the index there is the real part of a complex one, which we haven't tested and which can change fast with the wavelength. The mean index doesn't rise from 656 nm to 486, where it is 3.99 and 3.88, so it has no Abbe number.", "Sunlight (AM1.5G) offers 68.1 mA/cm² above the band gap of 0.34 eV, of which a film 500 nm thick on a mirror, with no reflection at its front, absorbs 58.5 by direct transitions. With only the radiative loss of a perfect absorber with that gap, a film's efficiency would be 5.7%.", "Without the coupling, by the same functional and shift, absorption would reach 1 per μm at 0.88 eV, which is 0.47 eV above its band gap of 0.41 eV; the spread between polarisations would be 0.36 eV; at 589 nm the absorption would be 19 per μm and the index 4.02; a film's efficiency would be 7.7%.", "The onsets share the error of HSE06's gap. In our tests on 27 semiconductors to which it gave under 1 eV, HSE06 missed the measured gap by 0.2 eV on average.", "The remaining notes are on the crystal's structure and ground state.", "In r²SCAN+rVV10, a gap as narrow as this crystal's is often half the real one, or less."]}, "run_times": {"this_property": ["r²SCAN single point, 2 runs (8 atoms): 9 s (32 k-points) and 23 s (192 k-points) on 4 vCPUs (AMD EPYC).", "r²SCAN single point with band energies, 3 runs (8 atoms, 5×5×5 k-mesh): from 19 s (bands at 10 k-points) to 35 s (bands at 60 k-points) on 4 vCPUs (AMD EPYC), summing to 76 s.", "HSE06 single point with band energies, 3 runs (8 atoms, 4×4×4 k-mesh): from 48 s (bands at 9 k-points) to 55 s (bands at 10 k-points) on 16 vCPUs (AMD EPYC), summing to 2.6 min.", "r²SCAN+SOC single point with band energies (8 atoms, 4×4×4 k-mesh, with a search for the band edges over many further k-points): 19 s on 16 vCPUs (AMD EPYC).", "r²SCAN+SOC ground state and band symmetries (8 atoms, 4×4×4 k-mesh): 38 s on 16 vCPUs (AMD EPYC).", "r²SCAN+SOC single point with independent-particle optics (8 atoms, 192 k-points, 5,184-point k-mesh for the optics, 90 empty bands): 71 min on 16 vCPUs (AMD EPYC).", "r²SCAN single point with independent-particle optics (8 atoms, 192 k-points, 5,184-point k-mesh for the optics, 45 empty bands): 3.5 min on 16 vCPUs (AMD EPYC).", "r²SCAN single point with independent-particle optics (8 atoms, 5×5×5 k-mesh, 45 empty bands): 3.3 min on 4 vCPUs (AMD EPYC).", "Together these used 21 vCPU-hours."]}}